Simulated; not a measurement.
{"formula": "BaSr2Y6O12", "space_group": "P-6", "property": "Pockels effect", "method": {"name": "r²SCAN perturbation theory for χ⁽²⁾, the Raman tensors, the Born charges and the vibrations at Γ, in a clamped cell at 0 K and at low optical frequency", "program": "The DFT code, with our own scripts for combining those by Veithen, Gonze and Ghosez's formula", "known_error": "In our tests on ten bulk crystals with gaps over 1.5 eV in r²SCAN, a main entry was typically 16% from the measured one and 0.6 to 1.3 times it, but three or four times off against films of AlN and GaN, and other entries were rougher."}, "notes": ["r is in Voigt's notation, with x along a and z along c. Symmetry gives the entries that aren't listed, and all change sign in the inverted crystal.", "Each largest value is over all polarisations of the light and directions of the field. The field's sense, which isn't given, is the one that makes r positive, and its parts' signs follow that.", "A field E changes the refractive index n by −n³rE/2.", "The remaining notes are on the crystal's structure and ground state.", "The gap in r²SCAN is typically 20 to 30% too narrow, by our tests."], "values": {"largest_r_pm_per_V": 0.57, "largest_n3r_pm_per_V": 4.34, "largest_n3r_over_the_permittivity_along_the_field_pm_per_V": 0.19, "of_the_largest_r": {"light_polarised": "along a", "field": "at θ = 90° from z and φ = 82° from x", "electrons_part_pm_per_V": 0.05, "ions_part_pm_per_V": 0.51, "clamped_permittivity_along_the_field": 23.4, "vibrations_that_give_most": [{"frequency_cm-1": 94, "part_pm_per_V": 0.81, "kinetic_energy": "42% on O, 24% on Ba, 21% on Y and 12% on Sr"}, {"frequency_cm-1": 152, "part_pm_per_V": -0.52, "kinetic_energy": "59% on O and 31% on Y"}]}, "r_pm_per_V": {"r22": 0.56, "r11": -0.08}, "electrons_parts_pm_per_V": {"r22": 0.05, "r11": -0.04}, "ions_parts_pm_per_V": {"r22": 0.51, "r11": -0.04}, "refractive_indices_for_light_polarised": {"across c": 1.97, "along c": 1.994}}, "structure": {"cell": {"a": 10.29, "c": 3.437}, "sites": [["Ba", "1a", 0, 0, 0], ["Sr", "1c", "1/3", "2/3", 0], ["Sr", "1f", "2/3", "1/3", 0.5], ["Y", "3j", 0.3481, 0.0016, 0], ["Y", "3k", 0.0022, 0.6552, 0.5], ["O", "3j", 0.1153, 0.806, 0], ["O", "3j", 0.5219, 0.3932, 0], ["O", "3k", 0.1232, 0.5197, 0.5], ["O", "3k", 0.2798, 0.1011, 0.5]], "relaxed_in": "r²SCAN", "starting_structure": "a calculated one from the Materials Project"}, "ground_state": {"method": "r²SCAN", "program": "dft", "energy_above_hull_meV_per_atom": 16, "magnetic_order": "none"}, "notes_on_the_results": {"notes": ["The electrons' response keeps r²SCAN's own gap, which is about 3.5 eV on its k-mesh, though a mesh can miss the band edges. The cell is clamped, as above its acoustic resonances, so the part that a piezoelectric strain adds is left out.", "An assumed error of 0.06 eV/Å² in the force constants could change the largest r by about 0.07 pm/V.", "The product n³r is largest for about the same light and field as r.", "The ratio of n³r to the clamped permittivity along the field is largest for about the same light and field as r."]}, "run_times": {"this_property": ["r²SCAN DFPT Raman tensors and χ⁽²⁾ with their ground state (21 atoms, 20 k-points, 72-point k-mesh for the density and further k-points of its own for the field's response): 1.8 min on 16 vCPUs (Intel Xeon).", "r²SCAN DFPT Γ-point phonons, permittivity and Born charges with their ground state (21 atoms, 63 k-points, further k-points of its own for the field's response): 71 s on 16 vCPUs (AMD EPYC).", "Together these used 47 vCPU-minutes."]}}